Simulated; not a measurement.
{"formula": "HgCl", "space_group": "I4/mmm", "property": "a first look at the phonon spectrum and its stability", "method": {"name": "harmonic phonons in a learned potential, starting from the crystal as relaxed in r²SCAN+rVV10", "program": "the learned potential PET-OMat", "settings": {"potential": "PET-OMat"}, "run_in": "PET-OMat", "by_quantity": ["standard entropy: PET-OMat, harmonic, on a structure that the potential relaxed and DFT didn't, at 298 K", "heat capacity: PET-OMat, harmonic, at constant volume, on a structure that the potential relaxed and DFT didn't, at 298 K", "highest phonon at Γ without LO–TO splitting: PET-OMat, harmonic, on a structure that the potential relaxed and DFT didn't"], "in_general": "The potential, and not DFT, relaxes the crystal. Force constants come from moving each atom in a supercell. A potential has no electric fields or spins, so the LO–TO splitting is missing. In PET-MAD, 14 of 217 non-magnetic crystals known at room temperature have imaginary modes, and nine in ten of the stable ones' entropies lie within 8% of measured ones (CRC Handbook; Robie and Hemingway, 1995). The potential gives the forces, and no DFT is run. Our own scripts relax the crystal, and find the force constants and frequencies at the calculated wavevectors. phonopy interpolates, and the scripts sum over its modes.", "caveats": ["The potential has no electric fields, so a polar insulator's LO–TO splitting is missing, and the top of its spectrum may be too low. PET-OMat learned no dispersion forces, so the low modes that move whole layers, chains or molecules are unsure."]}, "notes": ["Dispersion: every mode's frequency in cm⁻¹ along three lines from Γ, in the reciprocal axes of the conventional cell, up to the wave that doubles the primitive cell. A point with * is interpolated."], "values": {"has_no_imaginary_phonon_by_a_learned_potential": true, "lowest_optical_phonon_at_Γ_(negative_if_imaginary)_by_a_learned_potential_in_cm⁻¹": 35, "highest_phonon_at_Γ_without_the_LO_shift_by_a_learned_potential_in_cm⁻¹": 272, "lowest_phonon_among_the_waves_that_double_the_cell_(negative_if_imaginary)_by_a_learned_potential_in_cm⁻¹": 17, "most_imaginary_phonon_(negative_or_0_if_there_is_none)_by_a_learned_potential_in_cm⁻¹": 0, "top_of_the_phonon_spectrum_by_a_learned_potential_in_cm⁻¹": 295, "mean_phonon_frequency_by_a_learned_potential_in_cm⁻¹": 98, "ratio_of_the_lowest_phonon_gap's_upper_edge_to_its_lower_(1_if_there_is_no_gap)_by_a_learned_potential": 1.19, "zero-point_energy_by_a_learned_potential_in_meV_per_atom": 18.3, "vibrational_entropy_at_298_K_by_a_learned_potential_in_J/(K·mol_of_atoms)": 53.1, "harmonic_heat_capacity_at_298_K_by_a_learned_potential_in_J/(K·mol_of_atoms)": 24.2}, "structure": {"cell": {"a": 4.411, "c": 11.014}, "sites": [["Hg", "4e", 0, 0, 0.1161], ["Cl", "4e", 0, 0, 0.3389]], "relaxed_in": "r²SCAN+rVV10", "starting_structure": "a measured one from the Crystallography Open Database"}, "notes_on_the_results": {"notes": ["Harmonic phonons in the learned potential PET-OMat, which learned PBE, from moving each atom in a supercell at least 19 Å across. The potential itself relaxed the crystal, to 31.31 Å³ per atom (17% more than in r²SCAN+rVV10, with a 8% longer), and every value here is for that structure, which DFT didn't relax. The potential has no electric fields, so a polar insulator's LO–TO splitting is missing, and the top of its spectrum may be too low. PET-OMat learned no dispersion forces, so the low modes that move whole layers, chains or molecules are unsure.", "Structure as PET-OMat, and not DFT, relaxed it: {\"group\": \"I4/mmm\", \"cell\": {\"a\": 4.754, \"c\": 11.086}, \"sites\": [[\"Hg\", \"4e\", 0, 0, 0.1172], [\"Cl\", \"4e\", 0, 0, 0.3368]]} Neighbours: Hg has 1 Cl at 2.43 Å and 1 Hg at 2.60 Å (Cl–Hg–Hg 180°) [4 more Cl at 3.40 Å]. Cl has 1 Hg at 2.43 Å.", "Stability: no mode is imaginary at the wavevectors that were calculated, and the interpolation finds none between them, though it can miss a weak instability to a uniform strain.", "At Γ the optical modes are at 35 (×2), 45 (×2), 110 (×2), 150, 241 and 272 cm⁻¹. The whole spectrum's top is 295 cm⁻¹.", "On the zone's boundary, where a wave doubles the cell, the lowest mode at each point is 17 cm⁻¹ at q = (1/2, 1/2, 0), 19 cm⁻¹ at q = (1/2, 0, 1/2) and 23 cm⁻¹ at q = (0, 0, 1). The softest has 93% of its kinetic energy on Hg, and moves the atoms mostly perpendicular to c. Hg moves furthest. Here q is in the reciprocal axes of the conventional cell.", "Branches, with each element's share of their kinetic energy: 9 from 0 to 121 cm⁻¹ (54% Hg, 46% Cl); 1 from 144 to 150 cm⁻¹ (69% Hg, 31% Cl); 2 from 241 to 295 cm⁻¹ (78% Cl, 22% Hg). The widest gap between them spans 91 cm⁻¹. The lowest gap runs from 121 to 144 cm⁻¹, and the frequency of its upper edge is 1.19 times that of its lower edge.", "The mean frequency is 98 cm⁻¹. By element it is 65 for Hg and 132 for Cl. At 298 K the root-mean-square displacement along one axis, averaged over all directions, is 0.218 Å for Hg and 0.228 Å for Cl.", "The zero-point energy is 18.3 meV per atom, and the vibrational free energy, with it, is −84 meV per atom at 298 K, −280 at 600 K and −600 at 1000 K. At 298 K the entropy is 53.1 and the heat capacity at constant volume 24.2 J/(K·mol of atoms), which is 97% of 3R. These leave out anharmonicity, thermal expansion and any part of the electrons or spins.", "Along (ζ, 0, 0), ζ = 0: 0 (×3), 35 (×2), 45 (×2), 110 (×2), 150, 241, 272; ζ = 1/4*: 13, 15, 21, 36, 38, 61, 97, 106, 109, 148, 244, 272; ζ = 1/2: 19, 31, 31, 37, 41, 85, 90, 101, 102, 147, 245, 279; ζ = 3/4*: 22, 28, 35, 37, 42, 67, 78, 98, 100, 145, 251, 289; ζ = 1: 23 (×2), 28 (×2), 53, 54 (×2), 101 (×2), 144, 253, 295.", "Along (ζ, ζ, 0), ζ = 0: as above; ζ = 1/8*: 6, 10, 17, 35, 37, 49, 82, 106, 112, 149, 242, 272; ζ = 1/4: 13, 22, 27, 35, 41, 43, 90, 105, 116, 148, 244, 274; ζ = 3/8*: 16, 27, 29, 34, 39, 41, 65, 108, 119, 147, 245, 277; ζ = 1/2: 17, 24, 33, 34, 34, 41, 50, 110, 121, 146, 246, 279.", "Along (0, 0, ζ), ζ = 0: as above; ζ = 1/4*: 7 (×2), 21, 34 (×2), 46 (×2), 109 (×2), 147, 258, 270; ζ = 1/2: 13 (×2), 33 (×2), 39, 49 (×2), 106 (×2), 145, 263, 285; ζ = 3/4*: 19 (×2), 30 (×2), 50, 52 (×2), 103 (×2), 144, 256, 295; ζ = 1: 23 (×2), 28 (×2), 53, 54 (×2), 101 (×2), 144, 253, 295."]}, "run_times": {"this_calculation": ["The learned potential PET-OMat, relaxation, and finite-displacement phonons in a supercell (256 atoms, 24 displacements): 26 s on 4 vCPUs (AMD EPYC).", "phonopy, phonon spectrum and thermal properties from given force constants (4 atoms): 1 s on 4 vCPUs (AMD EPYC).", "phonopy, phonon dispersion from given force constants (4 atoms): 2 s on 4 vCPUs (AMD EPYC).", "Together these used 1.9 vCPU-minutes."]}}